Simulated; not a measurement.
{"series": "Ions by the loss of OiPr from M(OiPr)2, in the gas", "what_changes": "the central atom, M", "about": "These values are gathered from the members' own records, and the series may have further members that aren't given here. A pair of members is compared in the methods that have both. The methods disagree on it if two put it in opposite orders, each by more than any stated margin, and it's otherwise too close to tell if one is within that margin. Signs are counted likewise. A percentage is null where the mean size is within the margin. Agreement between methods doesn't show that they're right.", "quantities": [{"quantity": "the threshold at 0 K of dissociative attachment, with the electron on what is lost, in eV", "methods_and_checks": ["A threshold is the least energy that an electron has to bring for the parts at rest, with no barrier or resonance calculated, and a negative one means that the step gives out energy. Single points in PySCF, in a triple-zeta basis with diffuse functions (quadruple zeta for CCSD(T)), on ωB97X-D3(BJ) structures, with a shared spin–orbit shift and, unless the value is vertical, zero-point energy. A member may never have been made. Each ion has the lowest form that any start reached. Other isomers weren't searched for, and may lie lower. Thresholds of attachment aren't checked against measurements."], "members": [{"member": "e⁻ + Mg(OiPr)2 → Mg(OiPr) + OiPr⁻", "ωB97M-V": 2.4, "PBE0-D3(BJ)": 2.19, "r²SCAN-D4": 2.15, "B2GP-PLYP-D3(BJ)": 2.33}, {"member": "e⁻ + Ti(OiPr)2 → Ti(OiPr) + OiPr⁻", "note": "The methods disagree on the spin of Ti(OiPr): the doublet is lower in ωB97M-V, by up to 0.08 eV. The relaxed Ti(OiPr) is taken as the quartet in every method.", "ωB97M-V": 3.24, "PBE0-D3(BJ)": 3.22, "r²SCAN-D4": 3.23, "B2GP-PLYP-D3(BJ)": 3.44}, {"member": "e⁻ + Zr(OiPr)2 → Zr(OiPr) + OiPr⁻", "note": "The methods disagree on the spin of Zr(OiPr)2: the triplet is lower in r²SCAN-D4, by up to 0.02 eV. The relaxed Zr(OiPr)2 is taken as the singlet in every method. In ωB97M-V, Zr(OiPr)2 is a mixture of spins (⟨S²⟩ is 0.46, against 0.00 for a pure singlet), and no energy is corrected for that. Its own record has more doubts.", "ωB97M-V": 3.22, "PBE0-D3(BJ)": 3.34, "r²SCAN-D4": 3.28, "B2GP-PLYP-D3(BJ)": 3.29}, {"member": "e⁻ + Hf(OiPr)2 → Hf(OiPr) + OiPr⁻", "ωB97M-V": 3.5, "PBE0-D3(BJ)": 3.44, "r²SCAN-D4": 3.26, "B2GP-PLYP-D3(BJ)": 3.63}, {"member": "e⁻ + V(OiPr)2 → V(OiPr) + OiPr⁻", "ωB97M-V": 3.08, "PBE0-D3(BJ)": 3.06, "r²SCAN-D4": 3.03, "B2GP-PLYP-D3(BJ)": 3.26}, {"member": "e⁻ + Zn(OiPr)2 → Zn(OiPr) + OiPr⁻", "ωB97M-V": 1.92, "PBE0-D3(BJ)": 1.85, "r²SCAN-D4": 1.81, "B2GP-PLYP-D3(BJ)": 1.93}, {"member": "e⁻ + B(OiPr)2 → B(OiPr) + OiPr⁻", "ωB97M-V": 1.8, "PBE0-D3(BJ)": 2.17, "r²SCAN-D4": 2.18, "B2GP-PLYP-D3(BJ)": 1.99, "CCSD(T)": 1.83}, {"member": "e⁻ + Al(OiPr)2 → Al(OiPr) + OiPr⁻", "ωB97M-V": 0.85, "PBE0-D3(BJ)": 1.1, "r²SCAN-D4": 1.22, "B2GP-PLYP-D3(BJ)": 1.08, "CCSD(T)": 1.01}, {"member": "e⁻ + Ga(OiPr)2 → Ga(OiPr) + OiPr⁻", "ωB97M-V": -0.22, "PBE0-D3(BJ)": -0.07, "r²SCAN-D4": 0.01, "B2GP-PLYP-D3(BJ)": -0.1}, {"member": "e⁻ + In(OiPr)2 → In(OiPr) + OiPr⁻", "ωB97M-V": -0.5, "PBE0-D3(BJ)": -0.42, "r²SCAN-D4": -0.32, "B2GP-PLYP-D3(BJ)": -0.53}, {"member": "e⁻ + S(OiPr)2 → S(OiPr) + OiPr⁻", "ωB97M-V": 1.05, "PBE0-D3(BJ)": 1.0, "r²SCAN-D4": 0.89, "B2GP-PLYP-D3(BJ)": 0.94, "CCSD(T)": 1.01}, {"member": "e⁻ + Se(OiPr)2 → Se(OiPr) + OiPr⁻", "ωB97M-V": 0.72, "PBE0-D3(BJ)": 0.73, "r²SCAN-D4": 0.64, "B2GP-PLYP-D3(BJ)": 0.71, "CCSD(T)": 0.78}, {"member": "e⁻ + Te(OiPr)2 → Te(OiPr) + OiPr⁻", "ωB97M-V": 0.69, "PBE0-D3(BJ)": 0.69, "r²SCAN-D4": 0.61, "B2GP-PLYP-D3(BJ)": 0.71, "CCSD(T)": 0.76}], "agreement": {"margin": 0.05, "all methods": {"on_each_member's_sign": {"agree": 12, "disagree": 0, "too_close_to_tell": 1}, "on_each_pair's_order": {"agree": 70, "disagree": 3, "too_close_to_tell": 5}}, "PBE0-D3(BJ) against ωB97M-V": {"on_each_member's_sign": {"agree": 13, "disagree": 0}, "on_each_pair's_order": {"agree": 73, "disagree": 2, "too_close_to_tell": 3}, "mean_difference": 0.0423, "mean_absolute_difference_as_percent_of_the_mean_size": 6.1, "mean_absolute_difference_in_changes_between_members_as_percent_of_their_mean_size": 10.7}, "r²SCAN-D4 against ωB97M-V": {"on_each_member's_sign": {"agree": 12, "disagree": 0, "too_close_to_tell": 1}, "on_each_pair's_order": {"agree": 71, "disagree": 2, "too_close_to_tell": 5}, "mean_difference": 0.0185, "mean_absolute_difference_as_percent_of_the_mean_size": 9.5, "mean_absolute_difference_in_changes_between_members_as_percent_of_their_mean_size": 15.4}, "B2GP-PLYP-D3(BJ) against ωB97M-V": {"on_each_member's_sign": {"agree": 13, "disagree": 0}, "on_each_pair's_order": {"agree": 73, "disagree": 2, "too_close_to_tell": 3}, "mean_difference": 0.0715, "mean_absolute_difference_as_percent_of_the_mean_size": 5.9, "mean_absolute_difference_in_changes_between_members_as_percent_of_their_mean_size": 8.3}, "CCSD(T) against ωB97M-V": {"on_each_member's_sign": {"agree": 5, "disagree": 0}, "on_each_pair's_order": {"agree": 8, "disagree": 0, "too_close_to_tell": 2}, "mean_difference": 0.056, "mean_absolute_difference_as_percent_of_the_mean_size": 7.0, "mean_absolute_difference_in_changes_between_members_as_percent_of_their_mean_size": 17.3}}}, {"quantity": "the threshold at 0 K of dissociative ionisation, in eV", "methods_and_checks": ["A threshold is the least energy that an electron has to bring for the parts at rest, with no barrier or resonance calculated, and a negative one means that the step gives out energy. Single points in PySCF, in a triple-zeta basis with diffuse functions (quadruple zeta for CCSD(T)), on ωB97X-D3(BJ) structures, with a shared spin–orbit shift and, unless the value is vertical, zero-point energy. A member may never have been made. Each ion has the lowest form that any start reached. Other isomers weren't searched for, and may lie lower. The check that follows covers only the members that are marked as within it. On 16 measured thresholds of dissociative ionisation (of halomethanes, three hydrides and three carbonyls), ωB97M-V is off by a mean of 0.25 eV (2.1%), which passes the limit of 3% that was set beforehand, as do its trends."], "members": [{"member": "e⁻ + Mg(OiPr)2 → Mg(OiPr)⁺ (rearranged) + OiPr + 2 e⁻", "note": "Mg(OiPr)⁺ has 1 new Mg–C contact at a bonding distance (2.31 Å). So this value isn't comparable with an intact ion's.", "ωB97M-V": 11.15, "PBE0-D3(BJ)": 10.99, "r²SCAN-D4": 10.96, "B2GP-PLYP-D3(BJ)": 11.28}, {"member": "e⁻ + Ti(OiPr)2 → Ti(OiPr)⁺ + OiPr + 2 e⁻", "ωB97M-V": 10.88, "PBE0-D3(BJ)": 10.81, "r²SCAN-D4": 10.79, "B2GP-PLYP-D3(BJ)": 11.04}, {"member": "e⁻ + Zr(OiPr)2 → Zr(OiPr)⁺ + OiPr + 2 e⁻", "note": "The methods disagree on the spin of Zr(OiPr)2: the triplet is lower in r²SCAN-D4, by up to 0.02 eV. The relaxed Zr(OiPr)2 is taken as the singlet in every method. In ωB97M-V, Zr(OiPr)2 is a mixture of spins (⟨S²⟩ is 0.46, against 0.00 for a pure singlet), and no energy is corrected for that.", "ωB97M-V": 10.84, "PBE0-D3(BJ)": 10.61, "r²SCAN-D4": 10.56, "B2GP-PLYP-D3(BJ)": 10.83}, {"member": "e⁻ + Hf(OiPr)2 → Hf(OiPr)⁺ + OiPr + 2 e⁻", "ωB97M-V": 11.16, "PBE0-D3(BJ)": 11.02, "r²SCAN-D4": 10.86, "B2GP-PLYP-D3(BJ)": 11.25}, {"member": "e⁻ + V(OiPr)2 → V(OiPr)⁺ + OiPr + 2 e⁻", "ωB97M-V": 11.09, "PBE0-D3(BJ)": 11.03, "r²SCAN-D4": 11.04, "B2GP-PLYP-D3(BJ)": 11.24}, {"member": "e⁻ + Zn(OiPr)2 → Zn(OiPr)⁺ + OiPr + 2 e⁻", "note": "In ωB97M-V the form found of Zn(OiPr)⁺ lies 1.31 eV above Zn and OiPr⁺ (rearranged), so it's at best metastable, and a loose complex of those would be lower.", "ωB97M-V": 11.71, "PBE0-D3(BJ)": 11.52, "r²SCAN-D4": 11.58, "B2GP-PLYP-D3(BJ)": 11.76}, {"member": "e⁻ + B(OiPr)2 → B(OiPr)⁺ + OiPr + 2 e⁻", "ωB97M-V": 12.16, "PBE0-D3(BJ)": 12.2, "r²SCAN-D4": 12.08, "B2GP-PLYP-D3(BJ)": 12.17, "CCSD(T)": 12.3}, {"member": "e⁻ + Al(OiPr)2 → Al(OiPr)⁺ + OiPr + 2 e⁻", "ωB97M-V": 11.24, "PBE0-D3(BJ)": 11.21, "r²SCAN-D4": 11.2, "B2GP-PLYP-D3(BJ)": 11.31, "CCSD(T)": 11.42}, {"member": "e⁻ + Ga(OiPr)2 → Ga(OiPr)⁺ + OiPr + 2 e⁻", "ωB97M-V": 10.35, "PBE0-D3(BJ)": 10.21, "r²SCAN-D4": 10.3, "B2GP-PLYP-D3(BJ)": 10.55}, {"member": "e⁻ + In(OiPr)2 → In(OiPr)⁺ + OiPr + 2 e⁻", "ωB97M-V": 9.41, "PBE0-D3(BJ)": 9.27, "r²SCAN-D4": 9.46, "B2GP-PLYP-D3(BJ)": 9.52}, {"member": "e⁻ + S(OiPr)2 → S(OiPr)⁺ + OiPr + 2 e⁻", "ωB97M-V": 11.21, "PBE0-D3(BJ)": 10.99, "r²SCAN-D4": 10.81, "B2GP-PLYP-D3(BJ)": 11.05, "CCSD(T)": 11.32}, {"member": "e⁻ + Se(OiPr)2 → Se(OiPr)⁺ + OiPr + 2 e⁻", "ωB97M-V": 10.84, "PBE0-D3(BJ)": 10.68, "r²SCAN-D4": 10.57, "B2GP-PLYP-D3(BJ)": 10.79, "CCSD(T)": 11.03}, {"member": "e⁻ + Te(OiPr)2 → Te(OiPr)⁺ + OiPr + 2 e⁻", "ωB97M-V": 10.49, "PBE0-D3(BJ)": 10.31, "r²SCAN-D4": 10.21, "B2GP-PLYP-D3(BJ)": 10.45, "CCSD(T)": 10.64}], "agreement": {"margin": 0.05, "all methods": {"on_each_member's_sign": {"agree": 13, "disagree": 0}, "on_each_pair's_order": {"agree": 65, "disagree": 5, "too_close_to_tell": 8}}, "PBE0-D3(BJ) against ωB97M-V": {"on_each_member's_sign": {"agree": 13, "disagree": 0}, "on_each_pair's_order": {"agree": 68, "disagree": 0, "too_close_to_tell": 10}, "mean_difference": -0.129, "mean_absolute_difference_as_percent_of_the_mean_size": 1.2, "mean_absolute_difference_in_changes_between_members_as_percent_of_their_mean_size": 12.3}, "r²SCAN-D4 against ωB97M-V": {"on_each_member's_sign": {"agree": 13, "disagree": 0}, "on_each_pair's_order": {"agree": 66, "disagree": 5, "too_close_to_tell": 7}, "mean_difference": -0.162, "mean_absolute_difference_as_percent_of_the_mean_size": 1.6, "mean_absolute_difference_in_changes_between_members_as_percent_of_their_mean_size": 21.5}, "B2GP-PLYP-D3(BJ) against ωB97M-V": {"on_each_member's_sign": {"agree": 13, "disagree": 0}, "on_each_pair's_order": {"agree": 65, "disagree": 3, "too_close_to_tell": 10}, "mean_difference": 0.0546, "mean_absolute_difference_as_percent_of_the_mean_size": 0.9, "mean_absolute_difference_in_changes_between_members_as_percent_of_their_mean_size": 16.3}, "CCSD(T) against ωB97M-V": {"on_each_member's_sign": {"agree": 5, "disagree": 0}, "on_each_pair's_order": {"agree": 9, "disagree": 0, "too_close_to_tell": 1}, "mean_difference": 0.154, "mean_absolute_difference_as_percent_of_the_mean_size": 1.4, "mean_absolute_difference_in_changes_between_members_as_percent_of_their_mean_size": 5.3}}}, {"quantity": "the threshold at 0 K of dissociative attachment, with the electron on what remains, in eV", "methods_and_checks": ["A threshold is the least energy that an electron has to bring for the parts at rest, with no barrier or resonance calculated, and a negative one means that the step gives out energy. Single points in PySCF, in a triple-zeta basis with diffuse functions (quadruple zeta for CCSD(T)), on ωB97X-D3(BJ) structures, with a shared spin–orbit shift and, unless the value is vertical, zero-point energy. A member may never have been made. Each ion has the lowest form that any start reached. Other isomers weren't searched for, and may lie lower. Thresholds of attachment aren't checked against measurements."], "members": [{"member": "e⁻ + Mg(OiPr)2 → Mg(OiPr)⁻ + OiPr", "ωB97M-V": 2.83, "PBE0-D3(BJ)": 2.62, "r²SCAN-D4": 2.7, "B2GP-PLYP-D3(BJ)": 2.97}, {"member": "e⁻ + Ti(OiPr)2 → Ti(OiPr)⁻ + OiPr", "ωB97M-V": 4.17, "PBE0-D3(BJ)": 4.23, "r²SCAN-D4": 4.33, "B2GP-PLYP-D3(BJ)": 4.5}, {"member": "e⁻ + Zr(OiPr)2 → Zr(OiPr)⁻ + OiPr", "note": "The methods disagree on the spin of Zr(OiPr)2: the triplet is lower in r²SCAN-D4, by up to 0.02 eV. The relaxed Zr(OiPr)2 is taken as the singlet in every method. In ωB97M-V, Zr(OiPr)2 is a mixture of spins (⟨S²⟩ is 0.46, against 0.00 for a pure singlet), and no energy is corrected for that. Its own record has more doubts.", "ωB97M-V": 4.61, "PBE0-D3(BJ)": 4.45, "r²SCAN-D4": 4.44, "B2GP-PLYP-D3(BJ)": 4.85}, {"member": "e⁻ + V(OiPr)2 → V(OiPr)⁻ + OiPr", "ωB97M-V": 4.01, "PBE0-D3(BJ)": 4.12, "r²SCAN-D4": 4.2, "B2GP-PLYP-D3(BJ)": 4.31}, {"member": "e⁻ + Zn(OiPr)2 → Zn(OiPr)⁻ + OiPr", "ωB97M-V": 1.92, "PBE0-D3(BJ)": 1.84, "r²SCAN-D4": 1.86, "B2GP-PLYP-D3(BJ)": 2.04}, {"member": "e⁻ + In(OiPr)2 → In(OiPr)⁻ + OiPr", "ωB97M-V": 1.05, "PBE0-D3(BJ)": 0.93, "r²SCAN-D4": 1.01, "B2GP-PLYP-D3(BJ)": 1.1}, {"member": "e⁻ + S(OiPr)2 → S(OiPr)⁻ + OiPr", "ωB97M-V": 1.14, "PBE0-D3(BJ)": 1.1, "r²SCAN-D4": 1.03, "B2GP-PLYP-D3(BJ)": 1.16, "CCSD(T)": 1.17}, {"member": "e⁻ + Se(OiPr)2 → Se(OiPr)⁻ + OiPr", "ωB97M-V": 0.64, "PBE0-D3(BJ)": 0.61, "r²SCAN-D4": 0.57, "B2GP-PLYP-D3(BJ)": 0.73, "CCSD(T)": 0.75}, {"member": "e⁻ + Te(OiPr)2 → Te(OiPr)⁻ + OiPr", "ωB97M-V": 0.54, "PBE0-D3(BJ)": 0.5, "r²SCAN-D4": 0.48, "B2GP-PLYP-D3(BJ)": 0.68, "CCSD(T)": 0.69}], "agreement": {"margin": 0.05, "all methods": {"on_each_member's_sign": {"agree": 9, "disagree": 0}, "on_each_pair's_order": {"agree": 34, "disagree": 0, "too_close_to_tell": 2}}, "PBE0-D3(BJ) against ωB97M-V": {"on_each_member's_sign": {"agree": 9, "disagree": 0}, "on_each_pair's_order": {"agree": 36, "disagree": 0}, "mean_difference": -0.0567, "mean_absolute_difference_as_percent_of_the_mean_size": 4.1, "mean_absolute_difference_in_changes_between_members_as_percent_of_their_mean_size": 6.3}, "r²SCAN-D4 against ωB97M-V": {"on_each_member's_sign": {"agree": 9, "disagree": 0}, "on_each_pair's_order": {"agree": 35, "disagree": 0, "too_close_to_tell": 1}, "mean_difference": -0.0322, "mean_absolute_difference_as_percent_of_the_mean_size": 4.7, "mean_absolute_difference_in_changes_between_members_as_percent_of_their_mean_size": 7.1}, "B2GP-PLYP-D3(BJ) against ωB97M-V": {"on_each_member's_sign": {"agree": 9, "disagree": 0}, "on_each_pair's_order": {"agree": 35, "disagree": 0, "too_close_to_tell": 1}, "mean_difference": 0.159, "mean_absolute_difference_as_percent_of_the_mean_size": 6.8, "mean_absolute_difference_in_changes_between_members_as_percent_of_their_mean_size": 6.7}, "CCSD(T) against ωB97M-V": {"on_each_member's_sign": {"agree": 3, "disagree": 0}, "on_each_pair's_order": {"agree": 3, "disagree": 0}, "mean_difference": 0.0967, "mean_absolute_difference_as_percent_of_the_mean_size": 12.5, "mean_absolute_difference_in_changes_between_members_as_percent_of_their_mean_size": 20.0}}}]}